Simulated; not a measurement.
{"formula": "SrCrO4", "space_group": "P2_1/c", "property": "an insulator's band gap by Slater's half-occupation idea, a semilocal stand-in for GW", "method": {"name": "the DFT-1/2 method, starting from the crystal as relaxed in r²SCAN", "program": "VASP 6.6.1; Quantum ESPRESSO 7.5 for the free atoms' tabulated potentials", "run_in": "PBEsol-1/2", "in_general": "Ferreira, Marques and Teles's method (2008) adds to PBEsol the change in an atom's potential on losing half an electron, cut off to give the widest gap. It is self-consistent, without spin–orbit coupling. Against Tran and Blaha's measured gaps (2017), ours average 0.3 eV too wide for 32 semiconductors (at worst 1.0), and too narrow for five wide-gap oxides (0.5), seven wide-gap halides (1.0), and copper(I) oxide and halides (0.9). Quantum ESPRESSO's atomic code gives that change in the potential, and VASP the levels. Our own scripts trim the change, add it to the PAW data, choose the shells and radii, and find the band edges.", "caveats": ["Its base functional and its rule for d shells were kept here partly because the alternatives overshot measured gaps further, and this crystal may have been among those compared."]}, "values": {"band_gap_in_PBEsol-1/2_in_eV": 3.58, "excess_of_the_least_direct_gap_over_the_band_gap_in_PBEsol-1/2_in_eV": 0.02}, "structure": {"cell": {"a": 6.734, "b": 7.392, "c": 8.595, "beta": 126.57}, "sites": [["Sr", "4e", 0.1709, 0.1578, 0.2731], ["Cr", "4e", 0.3119, 0.6652, 0.1971], ["O", "4e", 0.1199, 0.6618, 0.6197], ["O", "4e", 0.2003, 0.5046, 0.2568], ["O", "4e", 0.33, 0.6019, 0.0238], ["O", "4e", 0.4071, 0.2202, 0.1217]], "relaxed_in": "r²SCAN", "starting_structure": "a measured one from the Crystallography Open Database"}, "notes_on_the_results": {"notes": ["Band gap in PBEsol-1/2, by VASP, on the structure that r²SCAN gave: 3.58 eV, indirect, from the zone-boundary point k = (0.5, 0, 0) to a point near k = (0.1, 0.17, 0.13). The least direct gap is 3.60 eV, at a point near k = (0.45, 0, 0.09). Here k is in the reciprocal axes of the conventional cell.", "In plain PBEsol, the valence top's projection on the atoms' orbitals is 97% O p. Half an electron was taken from O 2p.", "The radius was scanned on a coarser k-mesh, where plain PBEsol gives a gap of 2.83 eV. With O 2p's potential cut off at 1.06, 1.24 and 1.45 Å, the gap is 3.36, 3.54 and 3.53 eV, so 1.34 Å was taken, at the peak of a curve through those.", "With the correction, the projection is 98% O p at the valence top, and 72% Cr d and 25% O p at the conduction bottom.", "Band gap in r²SCAN itself, by our DFT code in the ground state: 3.12 eV, indirect, from the zone-boundary point k = (0.5, 0, 0) to a point near k = (0.1, 0.17, 0.13)."]}, "run_times": {"this_calculation": ["VASP, PBEsol-1/2 ground state and band-edge search, with the coarser runs that choose the correction (24 atoms, 36 k-points): 22 min on 16 vCPUs (AMD EPYC)."]}}